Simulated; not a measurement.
{"formula": "InAl2P3", "space_group": "Cc", "property": "point defect", "of": {"defect": "P on Al's site", "site": ["Al", "4a", 0.0002, 0.4172, 1]}, "method": {"name": "r²SCAN supercell at one k-point, searched from several starting structures in PBEsol, corrected for its size, and set against HSE06's band edges", "program": "VASP 6.6.1, with our DFT code for the band edges and the permittivity, and pydefect 0.10.1 for the correction", "known_error": "This sort of defect wasn't checked systematically, but donors' levels deeper than 0.1 eV were 0.4 eV from measured ones on average, and anion vacancies' 0.6 eV; formation energies were 0.5 eV off for Schottky and Frenkel pairs, nearly all in halides, and a like calculation of neutral oxygen vacancies was 0.8 eV off."}, "notes": ["The remaining notes are on the crystal's structure and ground state.", "The gap in r²SCAN is typically 20 to 30% too narrow, by our tests."], "caution": "Some of these results are doubtful; see the notes after them.", "values": {"host_band_gap_eV": 2.32, "stable_charges": [2, 1, 0, -1], "transition_levels": [{"charges": "+2/+1", "above_valence_band_eV": 1.24, "below_conduction_band_eV": 1.08}, {"charges": "+1/0", "above_valence_band_eV": 1.48, "below_conduction_band_eV": 0.84}, {"charges": "0/-1", "above_valence_band_eV": 2.16, "below_conduction_band_eV": 0.16}], "formation_energy_with_fermi_level_at_valence_band_top_eV": {"+2": -0.62, "+1": 0.62, "0": 2.1, "-1": 4.26, "-2": 6.83}, "formation_energy_with_fermi_level_in_mid_gap_eV": 1.7, "growth_for_these_energies": {"favours_the_defect": "most", "chemical_potentials_from_elements_at_0_K_eV": {"P": 0.0, "Al": -1.49}, "in_equilibrium_with": ["elemental P", "solid AlP from the Materials Project"]}, "opposite_growth": {"chemical_potentials_from_elements_at_0_K_eV": {"P": -0.76, "Al": -0.74}, "in_equilibrium_with": ["elemental In", "solid AlP from the Materials Project", "solid InP from the Materials Project"], "adds_to_formation_energy_eV": 1.51}, "unpaired_electrons": {"+2": 0, "+1": 1, "0": 0, "-1": 1}, "capture_of_a_carrier": {"charge_before": 1, "captures": "hole", "zero_phonon_line_eV": 1.24, "relaxation_energy_eV": 0.3, "mean_phonon_energy_meV": 37, "huang_rhys_factor": 8.2, "classical_barrier_to_nonradiative_capture_eV": 0.73, "emission_peak_if_radiative_eV": 0.94, "emission_width_at_300_K_eV": 0.32}}, "structure": {"cell": {"a": 6.87, "b": 11.917, "c": 6.865, "beta": 109.34}, "sites": [["In", "4a", 0, 0.0863, 0], ["Al", "4a", 0.0002, 0.4172, 1], ["Al", "4a", 0.0007, 0.2535, 0.5006], ["P", "4a", 0.1067, 0.4179, 0.3672], ["P", "4a", 0.1331, 0.2609, 0.869], ["P", "4a", 0.137, 0.093, 0.3906]], "relaxed_in": "r²SCAN", "starting_structure": "a calculated one from the Alexandria database"}, "ground_state": {"method": "r²SCAN", "program": "our DFT code", "energy_above_hull_meV_per_atom": 3, "magnetic_order": "none"}, "notes_on_the_results": {"notes": ["Charges from +2 to −2 were calculated, in a supercell of 48 atoms whose images lie 10.5 Å apart. There, at one mean-value k-point, away from Γ, VASP relaxed 21 defect structures with PBEsol, and then, with r²SCAN, the best at each charge that the defect held. A relaxation stops, often at its first step in the second functional, once it is predicted to gain under 4 meV more in the first or 8 meV in the second, and that gain is counted. One that runs out of steps may have up to 50 meV left. The size correction (after Kumagai and Oba) uses a static permittivity of 10.4 to 10.5 by axis. Of two sites it is on the one that is lowest at a charge of +2, by 0.07 eV in PBEsol. Its other charges were started only there, and on another site its levels may differ.", "Aligned by the mean electrostatic potential, HSE06's valence-band top lies 0.29 eV below r²SCAN's, and its conduction-band bottom 0.06 eV above r²SCAN's, whose gap is 1.96 eV with the supercell's settings. Unless it is said below, a deep level stays put while those edges move, so its depth changes by that edge's shift.", "At a charge of +2, it has 4 P at 2.23 to 2.27 Å, where Al had 4 P at 2.37 Å. At a charge of +1, with one unpaired electron and 75% of the atoms' spin on four P, it has 4 P at 2.29 to 2.39 Å, where Al had 4 P at 2.37 Å. At a charge of 0, it has 3 P at 2.21 to 2.26 Å, where Al had 4 P at 2.37 Å (of which 1 P is now 3.54 Å away), and lies 1.3 Å off the site. At a charge of −1, with one unpaired electron and 66% of the atoms' spin on two P, it has 3 P at 2.21 to 2.47 Å, where Al had 4 P at 2.37 Å (of which 1 P is now 3.37 Å away), and lies 1.1 Å off the site.", "At a charge of −2 it or the atoms near it can rearrange, but the best such structure that was found misses being stable by 0.25 eV where it comes nearest: it has 3 P at 2.24 to 2.68 Å, where Al had 4 P at 2.37 Å (of which 1 P is now 2.97 Å away), and lies 0.8 Å off the site.", "These energies put the crystal 3 meV per atom above its competing phases of other formulas, which is within the functional's error, so it is taken as level with them, which narrows the chemical potentials' range or fixes them.", "At a charge of +1 the defect can capture a hole from the valence-band top, which frees 1.24 eV. The atoms then move, by 1.8 amu^½ Å in mass-weighted distance, and give 0.30 eV to phonons, so the emission peaks at 0.94 eV. Of that relaxation, 0.06 eV is the correction for the cell's size, mostly for the ions' polarisation beyond it. The motion and its forces are only those within the cell. By the forces that set off that motion, the phonons' mean energy is 37 meV, and so the Huang–Rhys factor is 8.2. That makes the band 0.25 eV wide at half its height in the cold, and 0.32 eV at 300 K. The two states' parabolas cross 0.73 eV up, which is the classical barrier to capture without light. Any error in HSE06's gap passes into these energies. Stiff modes rule the phonons' mean energy, so the Huang–Rhys factor is a lower bound. In our tests in GaN, this method's emission peaks were 0.15 to 0.9 eV too low.", "With the Fermi level less than 0.31 eV above the valence-band top its energy is below zero, so it would form until it had pushed the Fermi level back.", "The charge +1 is stable by only 0.12 eV, which is within this method's error, so it may not be stable at all. Only the nearest neighbours are listed, so longer bonds may be left out."]}, "run_times": {"this_property": ["Our DFT code, r²SCAN single point (12 atoms, 36 k-points): 9 s on 4 vCPUs (Intel Xeon 6975P-C).", "Our DFT code, HSE06 single point (12 atoms, 36 k-points): 42 s on 16 vCPUs (AMD EPYC).", "Our DFT code, r²SCAN single point with band energies (12 atoms, 80 k-points, bands at 4 k-points): 13 s on 4 vCPUs (Intel Xeon Platinum 8375C).", "Our DFT code, r²SCAN DFPT Γ-point phonons, permittivity and Born charges with their ground state (12 atoms, 4×4×4 k-mesh, 6×6×6 k-mesh for the density and further k-points of its own for the field's response): 7 s on one H100 GPU.", "pydefect, finite-size charge corrections, 22 runs: 2 s each on 4 vCPUs, summing to 44 s.", "Its runs, timed or not, include those on the perfect crystal, and any on an element, but not those behind its hull of competing phases."]}}